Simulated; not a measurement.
{"material": "amorphous SiO₂/largely crystalline HfO₂ with an oxide layer of Zr", "family": "dipole layers between amorphous silica and largely crystalline hafnia", "design": {"dopant": "Zr", "codopant": null, "share": 50}, "added_cations_1e14_per_cm2": {"Zr": 7.26}, "method": "Learned potentials made this structure. NEP89 quenched the two films, and PET-MAD relaxed them, and then, with every mass set to 25 u, melted the middle of the stack at 5000 K, held it at 3200 K for 4.5 ps, cooled it to 1400 K in 9 ps and then to 100 K, and relaxed it. r²SCAN at 500 eV (PAW, Γ point, dipole correction) then relaxed it for up to 12 steps, towards 0.12 eV/Å. Atoms tagged 0 stayed where the potentials put them, and those tagged 2 moved as one body. The undoped stacks' and crystalline oxides' values were calculated beforehand in the DFT code, with the same PAW files. A threshold shift is the vacuum step of a blank, which is the same stack with a layer of HfO₂, less this stack's.", "check_against_measurements": "This method missed its check: for six elements, differences between mean shifts were 0.32 V off, where 0.25 was allowed and predicting no change gives 0.44. That supports a large change's direction, and not its size. The other quantities are unchecked. No measured shift was compared for Zr.", "limits": "There is no silicon channel, gate metal or fixed charge, and the layer was put at the interface by hand. The potentials have no explicit long-range electrostatics. PET-MAD's energies favour large dipoles more than r²SCAN's do, so it probably exaggerates differences between layers. The slab's free faces can set its gap. The melt's height is fixed by an assumed volume for each oxide, which the added thickness mostly repeats.", "note": "This is one small glass. Its step scatters from glass to glass by 0.6 to 1.2 V, depending on the layer, so only the mean of many is a prediction. A state's shares are as the DFT code divides it among the atoms, and another division would give other shares.", "zero_of_the_shifts": "The blank only adds HfO₂ to HfO₂, which should shift nothing, yet its vacuum step lies 0.26 ± 0.05 V from that of the stack with no layer, for an unknown cause. So the zero of these shifts is unsure by about that much, and those from the blank were mostly more negative than the measured ones. This layer's mean shift is negative from the blank and positive from the stack with no layer, so the calculation doesn't show which way it moves a threshold.", "threshold_shift_of_all_cells_V": {"mean": -0.075, "standard_error": 0.065, "cells": 125, "mean_from_the_stack_with_no_layer": 0.199}, "r2SCAN": {"vacuum_step_hafnia_less_silica_eV": -0.996, "slab_gap_eV": 4.106, "highest_filled_state_shares": {"O": 0.94, "Si": 0.0, "Hf": 0.04, "Zr": 0.01}, "lowest_empty_state_shares": {"O": 0.34, "Si": 0.03, "Hf": 0.21, "Zr": 0.42}, "threshold_shift_V": 0.112, "largest_force_left_eV_per_angstrom": 0.059, "dopants": {"Zr": {"effective_coordination_number": 5.03, "oxygen_bond_angstrom": 2.065, "share_of_its_oxygens_on_Si": 0.26, "share_of_its_oxygens_on_Hf": 0.74}}, "Si_O_Si_bridges": 41, "oxygens_on_one_Si": 14, "O_O_bonds": 0}, "structure_from_the_learned_potentials": {"cell_angstrom": [10.5, 10.5, 29.0], "elements": "O Si O O O O Si O O O Si O O Si O O Si Si Si O O Si O O O Si Si O Si O O O Si O O Si Si O O Si O Si O Si O O O O Si Si O O Si O O Si O O Si O O O O O O O Si O O O Si O O O Hf O O O O O Hf O O Hf O O Hf O O O Hf O O O Hf O O O Hf O Hf O O O O O O O O O O O Hf O O Hf Hf Hf O O Hf O O Hf Hf Hf Hf Hf Hf Hf O O O Hf Hf Hf O O O O O O Hf O O Zr O O Zr O Zr Zr O O O O O O Zr Zr O O O O O Zr O Zr", "tags": "010010001011001101110100101100110100100110001000000100100001011101101111112212221112112212212112212111222112122222112122222121222111111121111212111111111111111111111111", "positions_angstrom": [[7.891, 5.193, 6.343], [9.258, 1.924, 10.437], [6.822, 0.282, 8.073], [1.609, 0.13, 8.024], [2.116, 1.109, 10.147], [0.536, 1.276, 5.902], [8.693, 3.921, 7.008], [8.406, 7.182, 8.045], [3.598, 0.064, 17.472], [0.491, 7.145, 7.937], [8.818, 4.855, 10.066], [7.779, 1.704, 9.883], [2.058, 3.404, 5.394], [9.74, 7.282, 8.983], [9.909, 6.075, 10.073], [6.776, 8.542, 9.91], [4.563, 2.6, 8.282], [2.166, 7.951, 11.579], [2.582, 5.039, 11.927], [7.432, 5.669, 10.317], [5.439, 8.671, 7.777], [9.864, 9.442, 11.242], [3.94, 5.146, 5.255], [1.858, 6.798, 5.664], [2.679, 7.719, 10.014], [4.308, 0.776, 5.953], [6.415, 6.978, 10.439], [8.443, 8.44, 14.915], [6.03, 9.64, 8.927], [7.02, 7.79, 5.87], [5.763, 9.962, 13.419], [3.951, 1.182, 11.96], [7.302, 1.797, 8.339], [9.664, 8.716, 9.793], [4.41, 7.724, 5.509], [0.564, 7.515, 6.341], [9.077, 4.735, 15.451], [9.622, 7.086, 5.713], [4.414, 2.258, 5.205], [3.759, 1.059, 10.386], [0.576, 2.482, 15.673], [1.221, 1.483, 8.826], [6.127, 2.892, 8.38], [3.434, 6.524, 5.991], [0.436, 7.812, 17.752], [3.928, 3.719, 7.328], [5.436, 10.142, 5.596], [4.317, 1.161, 7.545], [8.194, 6.815, 6.464], [3.628, 3.622, 5.739], [8.135, 2.38, 7.055], [5.829, 7.316, 14.714], [0.884, 2.815, 6.323], [3.536, 6.479, 7.601], [10.191, 1.76, 9.148], [1.424, 10.497, 6.402], [8.848, 4.271, 8.568], [2.868, 0.084, 5.665], [5.616, 8.594, 6.16], [9.257, 3.504, 10.984], [0.703, 9.109, 6.083], [6.32, 7.174, 12.026], [3.956, 5.094, 12.848], [4.808, 10.4, 9.81], [10.112, 3.799, 6.234], [4.085, 2.526, 9.786], [3.493, 6.44, 9.316], [1.507, 2.741, 7.839], [5.069, 6.54, 9.685], [8.903, 8.979, 12.47], [3.398, 10.016, 18.986], [3.259, 8.708, 12.49], [5.974, 6.727, 17.603], [1.483, 5.2, 17.978], [10.23, 0.696, 22.266], [8.482, 10.079, 21.979], [6.678, 1.174, 20.174], [6.73, 9.757, 23.791], [8.481, 7.356, 21.787], [8.477, 2.106, 21.78], [10.304, 9.876, 18.455], [1.81, 6.486, 12.19], [10.352, 5.607, 16.01], [4.979, 8.61, 23.368], [4.136, 0.846, 15.165], [9.734, 0.617, 11.301], [1.478, 8.612, 23.372], [1.478, 4.833, 21.982], [5.401, 2.058, 17.913], [4.979, 10.08, 21.976], [8.478, 3.357, 23.366], [10.251, 6.035, 19.992], [8.48, 4.831, 21.979], [6.23, 9.374, 16.614], [1.493, 6.916, 16.318], [3.23, 2.065, 23.735], [3.234, 7.316, 23.744], [5.222, 4.503, 16.141], [6.729, 5.945, 22.27], [3.278, 0.803, 20.053], [8.612, 7.36, 19.682], [10.262, 3.238, 19.357], [4.977, 4.832, 21.98], [6.726, 7.317, 23.739], [6.728, 2.065, 23.733], [5.048, 4.734, 18.806], [1.835, 0.852, 14.071], [4.975, 7.357, 21.784], [7.21, 1.506, 15.662], [4.977, 2.106, 21.779], [10.226, 2.064, 23.738], [1.478, 10.081, 21.979], [3.229, 0.696, 22.264], [1.476, 7.359, 21.789], [8.384, 8.716, 18.198], [1.501, 2.129, 19.646], [8.48, 8.609, 23.37], [0.522, 2.509, 13.708], [3.228, 9.758, 23.792], [1.476, 2.108, 21.782], [4.978, 3.357, 23.365], [10.231, 9.756, 23.795], [10.226, 7.314, 23.748], [5.6, 0.698, 16.485], [10.228, 5.947, 22.273], [1.5, 7.321, 19.515], [1.477, 3.359, 23.368], [6.731, 0.694, 22.264], [3.228, 5.947, 22.272], [4.877, 7.036, 19.409], [8.818, 0.947, 18.01], [3.096, 3.284, 19.264], [3.056, 7.035, 17.866], [8.446, 1.988, 19.67], [3.418, 4.625, 17.522], [5.212, 2.744, 19.672], [6.728, 4.505, 23.793], [6.735, 6.57, 20.174], [10.182, 10.209, 16.262], [10.241, 0.796, 20.154], [7.247, 3.566, 19.209], [10.228, 4.504, 23.795], [4.704, 5.684, 14.593], [3.227, 4.505, 23.795], [9.425, 3.812, 14.188], [2.28, 1.266, 16.184], [3.018, 5.761, 15.583], [0.858, 8.982, 11.732], [3.788, 10.42, 13.38], [3.168, 6.272, 20.219], [10.152, 9.448, 14.387], [7.371, 7.833, 16.616], [1.163, 8.266, 14.913], [10.187, 8.594, 20.038], [2.97, 3.005, 16.531], [1.947, 9.29, 19.184], [8.415, 6.031, 18.088], [8.813, 3.692, 16.804], [9.114, 1.566, 16.05], [6.923, 8.456, 13.394], [1.648, 3.795, 12.489], [1.192, 1.043, 18.004], [7.702, 5.588, 15.582], [4.574, 8.981, 19.374], [9.649, 0.965, 14.029], [10.087, 4.844, 18.199], [2.932, 5.172, 10.263], [6.75, 4.779, 17.517]]}, "structure_after_r2SCAN": {"cell_angstrom": [10.5, 10.5, 29.0], "elements": "O Si O O O O Si O O O Si O O Si O O Si Si Si O O Si O O O Si Si O Si O O O Si O O Si Si O O Si O Si O Si O O O O Si Si O O Si O O Si O O Si O O O O O O O Si O O O Si O O O Hf O O O O O Hf O O Hf O O Hf O O O Hf O O O Hf O O O Hf O Hf O O O O O O O O O O O Hf O O Hf Hf Hf O O Hf O O Hf Hf Hf Hf Hf Hf Hf O O O Hf Hf Hf O O O O O O Hf O O Zr O O Zr O Zr Zr O O O O O O Zr Zr O O O O O Zr O Zr", "tags": "010010001011001101110100101100110100100110001000000100100001011101101111112212221112112212212112212111222112122222112122222121222111111121111212111111111111111111111111", "positions_angstrom": [[7.891, 5.193, 6.343], [9.277, 1.937, 10.407], [6.822, 0.282, 8.073], [1.609, 0.13, 8.024], [2.112, 1.127, 10.148], [0.536, 1.276, 5.902], [8.693, 3.921, 7.008], [8.406, 7.182, 8.045], [3.867, 0.334, 17.324], [0.491, 7.145, 7.937], [8.834, 4.861, 10.065], [7.791, 1.711, 9.88], [2.058, 3.404, 5.394], [9.74, 7.282, 8.983], [9.919, 6.083, 10.072], [6.802, 8.571, 9.922], [4.563, 2.6, 8.282], [2.289, 8.029, 11.507], [2.731, 5.15, 11.857], [7.453, 5.673, 10.333], [5.439, 8.671, 7.777], [9.984, 9.481, 11.167], [3.94, 5.146, 5.255], [1.858, 6.798, 5.664], [2.765, 7.79, 9.941], [4.308, 0.776, 5.953], [6.454, 7.001, 10.467], [8.66, 8.738, 14.833], [6.03, 9.64, 8.927], [7.02, 7.79, 5.87], [5.898, 10.08, 13.31], [3.973, 1.224, 11.936], [7.302, 1.797, 8.339], [9.709, 8.734, 9.747], [4.41, 7.724, 5.509], [0.564, 7.515, 6.341], [9.35, 5.007, 15.295], [9.622, 7.086, 5.713], [4.414, 2.258, 5.205], [3.759, 1.068, 10.372], [0.796, 2.708, 15.53], [1.221, 1.483, 8.826], [6.127, 2.892, 8.38], [3.434, 6.524, 5.991], [0.714, 8.057, 17.612], [3.928, 3.719, 7.328], [5.436, 10.142, 5.596], [4.317, 1.161, 7.545], [8.194, 6.815, 6.464], [3.628, 3.622, 5.739], [8.135, 2.38, 7.055], [6.048, 7.556, 14.685], [0.884, 2.815, 6.323], [3.536, 6.479, 7.601], [10.179, 1.768, 9.094], [1.424, 10.497, 6.402], [8.848, 4.271, 8.568], [2.868, 0.084, 5.665], [5.616, 8.594, 6.16], [9.291, 3.508, 10.963], [0.703, 9.109, 6.083], [6.406, 7.208, 12.059], [4.116, 5.246, 12.733], [4.811, 10.407, 9.803], [10.112, 3.799, 6.234], [4.075, 2.538, 9.778], [3.556, 6.49, 9.279], [1.507, 2.741, 7.839], [5.127, 6.58, 9.677], [9.056, 9.029, 12.398], [3.69, 10.286, 18.842], [3.408, 8.762, 12.397], [6.247, 7.014, 17.471], [1.776, 5.469, 17.803], [10.542, 0.994, 22.117], [8.794, 10.377, 21.83], [6.989, 1.48, 20.028], [7.042, 10.055, 23.642], [8.793, 7.654, 21.638], [8.79, 2.404, 21.63], [10.582, 10.153, 18.329], [1.913, 6.572, 12.123], [10.641, 5.858, 15.844], [5.291, 8.908, 23.219], [4.32, 1.102, 14.998], [9.82, 0.643, 11.239], [1.791, 8.91, 23.222], [1.79, 5.131, 21.832], [5.667, 2.333, 17.771], [5.291, 10.378, 21.827], [8.791, 3.655, 23.216], [10.553, 6.315, 19.838], [8.792, 5.129, 21.83], [6.495, 9.714, 16.508], [1.79, 7.167, 16.184], [3.542, 2.362, 23.586], [3.546, 7.614, 23.595], [5.504, 4.758, 15.988], [7.041, 6.243, 22.121], [3.581, 1.077, 19.9], [8.917, 7.644, 19.542], [10.571, 3.531, 19.19], [5.289, 5.13, 21.831], [7.038, 7.615, 23.59], [7.04, 2.363, 23.584], [5.342, 5.007, 18.647], [1.938, 0.912, 13.999], [5.288, 7.655, 21.635], [7.421, 1.833, 15.519], [5.289, 2.404, 21.63], [10.538, 2.361, 23.589], [1.791, 10.379, 21.83], [3.541, 0.994, 22.115], [1.788, 7.657, 21.64], [8.664, 9.024, 18.091], [1.794, 2.414, 19.501], [8.793, 8.907, 23.221], [0.688, 2.675, 13.582], [3.54, 10.056, 23.642], [1.788, 2.406, 21.632], [5.29, 3.655, 23.216], [10.543, 10.054, 23.646], [10.539, 7.612, 23.598], [5.803, 1.004, 16.317], [10.541, 6.245, 22.124], [1.805, 7.6, 19.371], [1.79, 3.657, 23.218], [7.043, 0.992, 22.114], [3.54, 6.245, 22.123], [5.173, 7.304, 19.261], [9.098, 1.241, 17.882], [3.393, 3.56, 19.12], [3.34, 7.313, 17.716], [8.746, 2.297, 19.53], [3.707, 4.861, 17.366], [5.514, 3.025, 19.525], [7.04, 4.803, 23.644], [7.044, 6.838, 20.023], [10.436, 10.477, 16.148], [10.539, 1.09, 20.01], [7.556, 3.858, 19.027], [10.54, 4.802, 23.646], [4.979, 5.9, 14.426], [3.539, 4.803, 23.646], [9.67, 4.052, 14.043], [2.492, 1.506, 16.054], [3.318, 6.031, 15.427], [0.996, 9.071, 11.625], [3.905, 10.462, 13.352], [3.467, 6.552, 20.07], [10.411, 9.718, 14.304], [7.624, 8.164, 16.523], [1.452, 8.549, 14.809], [10.496, 8.873, 19.907], [3.211, 3.246, 16.387], [2.241, 9.562, 19.034], [8.712, 6.34, 17.923], [9.085, 3.975, 16.652], [9.31, 1.843, 15.936], [7.112, 8.613, 13.31], [1.825, 3.892, 12.38], [1.473, 1.311, 17.878], [7.98, 5.864, 15.416], [4.865, 9.252, 19.226], [9.783, 1.195, 13.92], [10.377, 5.139, 18.038], [3.001, 5.225, 10.194], [7.04, 5.079, 17.36]]}, "run_times": ["melt and quench of 2 cells with the learned potential PET-MAD, 64 runs (168 atoms): 2,068 to 5,684 s each on 4 vCPUs (AMD EPYC, Intel Xeon).", "r²SCAN relaxation, 127 runs (168 atoms): 86 to 1,013 s each on 16 vCPUs (AMD EPYC, Intel Xeon).", "HSE06 single point, 4 runs (168 atoms): 453 to 601 s each on 16 vCPUs (AMD EPYC)."]}